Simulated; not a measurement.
{"material": "amorphous SiO₂/largely crystalline HfO₂ with an oxide layer of Ho", "family": "dipole layers between amorphous silica and largely crystalline hafnia", "design": {"dopant": "Ho", "codopant": null, "share": 50}, "added_cations_1e14_per_cm2": {"Ho": 7.26}, "method": "Learned potentials made this structure. NEP89 quenched the two films, and PET-MAD relaxed them, and then, with every mass set to 25 u, melted the middle of the stack at 5000 K, held it at 3200 K for 4.5 ps, cooled it to 1400 K in 9 ps and then to 100 K, and relaxed it. r²SCAN in our DFT code at 500 eV (PAW, Γ point, dipole correction) then relaxed it for up to 12 steps, towards 0.12 eV/Å. Atoms tagged 0 stayed where the potentials put them, and those tagged 2 moved as one body. The undoped stacks' and crystalline oxides' values were calculated beforehand in our DFT code, with the same PAW files. A threshold shift is the vacuum step of a blank, which is the same stack with a layer of HfO₂, less this stack's. The learned potential is poor for open 4f shells, so it melted Y in place of Ho, and only the DFT relaxation tells the two apart. There Ho is trivalent, with its 4f electrons held in the core, so their levels are left out of the gap.", "check_against_measurements": "This method missed its check: for six elements, differences between mean shifts were 0.32 V off, where 0.25 was allowed and predicting no change gives 0.44. That supports a large change's direction, and not its size. The other quantities are unchecked. No measured shift was compared for Ho.", "limits": "There is no silicon channel, gate metal or fixed charge, and the layer was put at the interface by hand. The potentials have no explicit long-range electrostatics. PET-MAD's energies favour large dipoles more than r²SCAN's do, so it probably exaggerates differences between layers. The slab's free faces can set its gap. The melt's height is fixed by an assumed volume for each oxide, which the added thickness mostly repeats.", "note": "This is one small glass. Its step scatters from glass to glass by 0.6 to 1.2 V, depending on the layer, so only the mean of many is a prediction. A state's shares are as our DFT code divides it among the atoms, and another division would give other shares.", "caution": "Some of these results are doubtful; see the notes after them.", "zero_of_the_shifts": "The blank only adds HfO₂ to HfO₂, which should shift nothing, yet its vacuum step lies 0.26 ± 0.05 V from that of the stack with no layer, for an unknown cause. So the zero of these shifts is unsure by about that much, and those from the blank were mostly more negative than the measured ones.", "threshold_shift_of_all_cells_V": {"mean": -0.288, "standard_error": 0.065, "cells": 128, "mean_from_the_stack_with_no_layer": -0.023}, "r2SCAN": {"vacuum_step_hafnia_less_silica_eV": -2.057, "slab_gap_eV": 3.781, "highest_filled_state_shares": {"O": 0.94, "Si": 0.03, "Hf": 0.01, "Ho": 0.02}, "lowest_empty_state_shares": {"O": 0.41, "Si": 0.0, "Hf": 0.59, "Ho": 0.01}, "threshold_shift_V": 0.216, "largest_force_left_eV_per_angstrom": 0.101, "dopants": {"Ho": {"effective_coordination_number": 5.15, "oxygen_bond_angstrom": 2.246, "share_of_its_oxygens_on_Si": 0.42, "share_of_its_oxygens_on_Hf": 0.65}}, "Si_O_Si_bridges": 42, "oxygens_on_one_Si": 13, "O_O_bonds": 0}, "structure_from_the_learned_potentials": {"cell_angstrom": [10.5, 10.5, 29.0], "elements": "O Si O Si O O Si Si O Si O Si O O O O Si O O O O Si Si O O O Si O O O O O Si O O O O Si O O O O Si O O Si Si Si O O O Si O O Si O O O O O O Si Si O O O O O Si Si Si Si O Hf O O Hf O O O Hf Hf O O O Hf O Hf O Hf O O Hf O O O O Hf O O O O O Hf Hf O O Hf Hf O O Hf Hf O Hf O O Hf O O O O O O O O Hf O Hf O Hf O O O O O O Hf O O O Hf Hf Hf O O Ho O Ho O O Ho Ho O Ho O Ho Ho Ho O O O O O", "tags": "00111000011111000101011110011001010101110110101111110011011000000000001111222222211212111121222212111111212122222222212111122221112212121111211111111111111111111111", "positions_angstrom": [[10.264, 2.8, 5.293], [2.263, 7.018, 6.837], [8.304, 5.134, 14.483], [4.866, 7.925, 14.384], [0.277, 6.635, 12.641], [3.798, 2.827, 8.082], [10.419, 5.594, 7.333], [8.931, 3.667, 5.802], [3.517, 6.931, 5.834], [0.189, 7.669, 13.904], [4.573, 4.061, 10.396], [3.812, 2.798, 9.722], [6.952, 3.161, 10.141], [4.614, 1.425, 9.988], [2.628, 7.058, 8.418], [5.298, 7.05, 7.658], [6.586, 6.3, 8.25], [2.052, 3.894, 13.244], [7.691, 7.498, 8.315], [9.31, 6.409, 10.521], [1.378, 5.684, 6.654], [1.462, 3.247, 11.825], [5.023, 8.171, 11.385], [9.236, 2.247, 9.696], [0.197, 0.161, 10.964], [4.754, 1.205, 6.141], [3.985, 2.627, 6.478], [4.379, 8.324, 12.877], [0.969, 1.946, 12.678], [5.816, 10.239, 8.111], [1.142, 0.468, 5.923], [3.969, 7.178, 10.63], [9.658, 3.0, 8.363], [2.303, 1.587, 14.879], [2.437, 2.69, 5.929], [6.526, 7.701, 11.516], [10.167, 6.987, 8.109], [6.127, 4.425, 10.696], [2.369, 2.873, 10.523], [0.924, 9.104, 13.739], [7.506, 3.908, 5.015], [1.656, 8.575, 10.395], [5.65, 0.207, 9.683], [3.308, 9.922, 7.233], [8.32, 1.938, 12.168], [5.055, 7.336, 6.071], [0.501, 9.598, 9.832], [9.079, 7.445, 9.202], [6.47, 5.681, 9.728], [7.143, 0.591, 10.199], [9.517, 8.891, 9.681], [0.206, 5.822, 11.239], [1.452, 8.335, 6.329], [1.031, 9.946, 8.329], [2.503, 7.263, 9.992], [0.17, 4.21, 11.453], [5.306, 8.948, 5.847], [1.596, 6.01, 10.469], [6.577, 4.641, 12.238], [5.923, 6.235, 5.205], [10.247, 4.506, 8.515], [1.723, 9.815, 6.908], [6.281, 4.722, 5.776], [6.855, 5.044, 7.266], [4.933, 3.802, 5.848], [8.547, 2.899, 7.184], [9.44, 5.187, 6.111], [0.447, 2.175, 7.778], [0.943, 2.064, 6.208], [4.836, 10.209, 6.805], [1.279, 2.809, 14.353], [7.92, 1.965, 10.598], [7.899, 0.622, 14.684], [7.635, 3.849, 17.98], [0.608, 6.431, 23.921], [0.603, 8.873, 23.983], [9.358, 2.485, 23.56], [2.354, 6.48, 21.963], [4.104, 6.43, 23.92], [2.355, 1.232, 21.979], [2.354, 7.726, 23.552], [4.344, 4.267, 18.715], [1.965, 5.892, 17.973], [9.354, 9.205, 22.17], [4.025, 5.505, 20.261], [5.857, 2.485, 23.56], [4.258, 2.822, 20.304], [7.786, 9.233, 18.703], [0.815, 5.178, 20.314], [2.447, 5.813, 16.02], [5.852, 6.484, 21.962], [5.776, 8.637, 18.309], [0.607, 5.067, 22.445], [2.355, 3.95, 22.163], [7.606, 8.873, 23.985], [0.606, 3.629, 23.979], [9.614, 10.482, 18.888], [9.355, 7.728, 23.553], [7.468, 0.23, 20.261], [3.784, 7.964, 19.74], [9.098, 5.195, 17.705], [4.977, 9.541, 10.542], [2.43, 8.688, 17.207], [5.863, 1.65, 19.884], [4.105, 10.319, 22.461], [0.811, 8.136, 19.678], [9.358, 6.48, 21.966], [2.087, 6.731, 19.887], [7.606, 10.321, 22.463], [5.857, 3.955, 22.166], [7.606, 1.187, 23.938], [2.356, 2.482, 23.561], [0.605, 10.319, 22.461], [9.359, 3.951, 22.161], [7.609, 5.067, 22.442], [0.609, 1.186, 23.937], [4.103, 8.871, 23.981], [9.211, 1.63, 19.917], [4.106, 1.185, 23.936], [0.482, 10.37, 16.324], [4.061, 4.748, 16.73], [9.162, 8.328, 17.516], [2.007, 0.065, 18.945], [5.856, 9.209, 22.173], [7.609, 3.63, 23.975], [5.856, 1.236, 21.979], [5.854, 7.727, 23.552], [6.168, 5.402, 18.688], [0.543, 9.251, 18.027], [7.671, 3.003, 16.255], [4.105, 5.066, 22.444], [2.354, 9.205, 22.17], [7.569, 2.891, 19.936], [9.356, 1.232, 21.98], [7.246, 0.278, 17.375], [7.604, 6.432, 23.916], [4.307, 0.245, 20.093], [2.513, 1.721, 19.891], [0.604, 2.314, 20.114], [2.615, 3.042, 18.324], [4.105, 3.628, 23.977], [6.139, 0.403, 15.666], [3.856, 9.548, 18.381], [5.68, 7.067, 19.774], [3.575, 7.147, 15.046], [9.097, 7.907, 14.119], [7.627, 6.566, 12.907], [5.648, 2.797, 18.155], [2.368, 9.874, 15.267], [4.244, 0.537, 17.007], [6.281, 7.2, 14.526], [3.75, 2.585, 16.17], [7.539, 3.154, 14.042], [1.662, 3.94, 15.682], [0.539, 4.141, 18.459], [5.486, 2.094, 14.911], [9.916, 0.485, 12.886], [8.909, 6.575, 15.99], [9.222, 1.217, 16.378], [0.656, 6.832, 15.283], [4.87, 9.421, 15.091], [9.391, 2.634, 18.16], [10.201, 2.384, 14.718], [7.46, 7.809, 20.056]]}, "structure_after_r2SCAN": {"cell_angstrom": [10.5, 10.5, 29.0], "elements": "O Si O Si O O Si Si O Si O Si O O O O Si O O O O Si Si O O O Si O O O O O Si O O O O Si O O O O Si O O Si Si Si O O O Si O O Si O O O O O O Si Si O O O O O Si Si Si Si O Hf O O Hf O O O Hf Hf O O O Hf O Hf O Hf O O Hf O O O O Hf O O O O O Hf Hf O O Hf Hf O O Hf Hf O Hf O O Hf O O O O O O O O Hf O Hf O Hf O O O O O O Hf O O O Hf Hf Hf O O Ho O Ho O O Ho Ho O Ho O Ho Ho Ho O O O O O", "tags": "00111000011111000101011110011001010101110110101111110011011000000000001111222222211212111121222212111111212122222222212111122221112212121111211111111111111111111111", "positions_angstrom": [[10.264, 2.8, 5.293], [2.263, 7.018, 6.837], [8.337, 5.346, 14.269], [5.055, 8.205, 14.313], [0.388, 6.548, 12.511], [3.798, 2.827, 8.082], [10.419, 5.594, 7.333], [8.931, 3.667, 5.802], [3.517, 6.931, 5.834], [0.304, 7.746, 13.603], [4.535, 4.069, 10.416], [3.804, 2.808, 9.697], [6.926, 3.154, 10.189], [4.624, 1.461, 10.002], [2.628, 7.058, 8.418], [5.298, 7.05, 7.658], [6.586, 6.3, 8.25], [2.093, 3.94, 12.992], [7.691, 7.498, 8.315], [9.263, 6.414, 10.506], [1.378, 5.684, 6.654], [1.424, 3.216, 11.663], [4.914, 8.278, 11.353], [9.197, 2.225, 9.668], [0.117, 0.164, 10.934], [4.754, 1.205, 6.141], [3.985, 2.627, 6.478], [4.494, 8.756, 12.867], [1.029, 1.922, 12.566], [5.816, 10.239, 8.111], [1.142, 0.468, 5.923], [3.789, 7.219, 10.825], [9.658, 3.0, 8.363], [2.485, 1.716, 14.661], [2.437, 2.69, 5.929], [6.395, 7.739, 11.405], [10.167, 6.987, 8.109], [6.093, 4.434, 10.687], [2.313, 2.85, 10.367], [1.104, 9.122, 13.354], [7.506, 3.908, 5.015], [1.511, 8.502, 10.383], [5.614, 0.225, 9.659], [3.308, 9.922, 7.233], [8.349, 1.93, 12.15], [5.055, 7.336, 6.071], [0.443, 9.604, 9.809], [9.069, 7.456, 9.174], [6.451, 5.677, 9.718], [7.096, 0.572, 10.235], [9.458, 8.914, 9.636], [0.178, 5.747, 11.127], [1.452, 8.335, 6.329], [1.031, 9.946, 8.329], [2.418, 7.233, 9.986], [0.083, 4.139, 11.341], [5.306, 8.948, 5.847], [1.542, 5.909, 10.316], [6.57, 4.739, 12.204], [5.923, 6.235, 5.205], [10.247, 4.506, 8.515], [1.723, 9.815, 6.908], [6.281, 4.722, 5.776], [6.855, 5.044, 7.266], [4.933, 3.802, 5.848], [8.547, 2.899, 7.184], [9.44, 5.187, 6.111], [0.447, 2.175, 7.778], [0.943, 2.064, 6.208], [4.836, 10.209, 6.805], [1.394, 2.893, 14.162], [7.901, 1.942, 10.592], [8.06, 0.571, 14.65], [7.852, 4.086, 17.578], [0.847, 6.677, 23.463], [0.842, 9.119, 23.525], [9.596, 2.731, 23.102], [2.593, 6.726, 21.505], [4.342, 6.676, 23.462], [2.594, 1.479, 21.521], [2.593, 7.972, 23.094], [4.575, 4.506, 18.297], [2.155, 6.145, 17.563], [9.593, 9.451, 21.712], [4.256, 5.743, 19.839], [6.096, 2.731, 23.102], [4.548, 2.984, 19.764], [7.985, 9.459, 18.385], [1.027, 5.421, 19.871], [2.582, 5.975, 15.645], [6.09, 6.73, 21.504], [6.024, 8.873, 17.91], [0.846, 5.313, 21.987], [2.594, 4.197, 21.705], [7.845, 9.119, 23.527], [0.844, 3.875, 23.521], [9.845, 10.803, 18.344], [9.594, 7.975, 23.095], [7.777, 0.429, 19.905], [3.979, 8.178, 19.267], [9.295, 5.457, 17.288], [4.827, 9.544, 10.385], [2.614, 8.992, 16.734], [6.106, 1.745, 19.223], [4.344, 10.565, 22.003], [0.992, 8.38, 19.204], [9.597, 6.727, 21.508], [2.274, 6.98, 19.449], [7.845, 10.567, 22.005], [6.096, 4.201, 21.708], [7.845, 1.433, 23.48], [2.594, 2.728, 23.103], [0.844, 10.565, 22.004], [9.598, 4.197, 21.703], [7.847, 5.313, 21.984], [0.847, 1.432, 23.479], [4.342, 9.117, 23.523], [9.434, 1.886, 19.492], [4.345, 1.431, 23.478], [0.588, 10.473, 15.76], [4.224, 4.961, 16.3], [9.291, 8.617, 17.108], [2.2, 0.292, 18.489], [6.095, 9.455, 21.715], [7.848, 3.876, 23.518], [6.095, 1.483, 21.521], [6.093, 7.973, 23.094], [6.397, 5.683, 18.257], [0.74, 9.491, 17.551], [7.869, 3.091, 15.92], [4.344, 5.313, 21.986], [2.593, 9.452, 21.712], [7.736, 3.074, 19.473], [9.595, 1.478, 21.522], [7.262, 0.755, 17.422], [7.842, 6.678, 23.458], [4.502, 0.405, 19.721], [2.759, 1.94, 19.441], [0.845, 2.543, 19.662], [2.817, 3.315, 17.922], [4.343, 3.874, 23.519], [6.305, 0.686, 15.572], [4.044, 9.761, 17.952], [5.89, 7.3, 19.356], [3.758, 7.345, 14.814], [9.222, 8.092, 13.719], [7.678, 6.706, 12.675], [5.889, 3.147, 17.649], [2.496, 9.993, 14.756], [4.573, 0.971, 16.967], [6.489, 7.51, 14.384], [3.918, 2.813, 15.85], [7.613, 3.366, 13.8], [1.8, 4.074, 15.424], [0.76, 4.371, 18.028], [5.655, 2.262, 14.619], [9.936, 0.487, 12.889], [8.949, 6.866, 15.686], [9.409, 1.399, 16.158], [0.726, 7.016, 15.041], [5.004, 9.636, 15.151], [9.617, 2.935, 17.776], [10.328, 2.538, 14.561], [7.68, 8.026, 19.684]]}, "notes_on_the_results": {"known_limit": "Where our DFT code holds a lanthanide's 4f shell in the core, it uses pslibrary's PAW files with an added f projector. That projector was set by agreement with VASP, so a repeat in VASP isn't wholly independent. "}, "run_times": ["melt and quench of 2 cells with the learned potential PET-MAD, 64 runs (164 atoms): 2,412 to 5,199 s each on 4 vCPUs (AMD EPYC, Intel Xeon).", "r²SCAN relaxation in our DFT code, 128 runs (164 atoms): 117 to 1,041 s each on 16 vCPUs (AMD EPYC, Intel Xeon).", "HSE06 single point in our DFT code, 4 runs (164 atoms): 493 to 879 s each on 16 vCPUs (AMD EPYC, Intel Xeon)."]}